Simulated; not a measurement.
{"material": "amorphous Si₇₃Al₁₅Na₁₂ oxide", "nominal_atomic_percent": {"Al": 5.46, "Na": 4.37, "O": 63.57, "Si": 26.59}, "how_its_cells_were_made": "The learned potential PET-MAD-S 1.6 cooled 6 melts of about 102 atoms (starting temperature 4200 to 4500 K) at 92 to 99 K/ps, with its pressure corrected to DFT's, to 45% of their starting temperature, and then to 300 K in a few ps. VASP, in r²SCAN+rVV10 without spin, then relaxed each glass's atoms and volume at 0 K. Springs kept the hot anions from pairing. So fast a quench leaves more disorder than a real glass has, and the composition may really crystallise or unmix.", "cell": "Number 3 of 6. One cell's values scatter about the glass's.", "atoms_in_the_cell": {"Al": 6, "Na": 4, "O": 65, "Si": 27}, "structure": {"method": "A learned potential's quench, last relaxed in r²SCAN+rVV10 by our DFT code.", "cubic_cell_side_angstrom": 11.711, "positions_angstrom": {"Al": [[7.26, 8.13, 6.59], [11.42, 5.34, 0.3], [4.03, 6.29, 0.95], [9.22, 1.65, 1.71], [8.44, 2.92, 8.58], [6.7, 6.74, 2.27]], "Na": [[10.03, 0.31, 7.61], [9.76, 7.96, 3.87], [0.86, 1.7, 8.93], [8.95, 5.62, 9.92]], "O": [[2.91, 7.44, 1.51], [0.87, 9.11, 1.17], [11.53, 9.18, 10.46], [4.12, 8.53, 7.78], [9.97, 2.33, 9.27], [6.45, 5.67, 10.37], [7.98, 1.57, 7.59], [5.97, 3.7, 0.5], [10.5, 4.31, 10.94], [0.39, 5.52, 7.0], [6.22, 9.29, 5.37], [4.94, 10.65, 9.02], [11.65, 1.94, 11.2], [1.76, 10.07, 8.92], [6.72, 2.08, 5.3], [0.48, 11.68, 7.31], [8.27, 7.52, 2.0], [7.21, 5.12, 2.57], [1.14, 5.56, 11.09], [5.85, 7.57, 3.49], [9.87, 9.17, 0.77], [6.12, 10.46, 1.41], [8.18, 2.63, 3.04], [10.93, 1.56, 2.06], [3.17, 11.31, 7.08], [1.72, 1.08, 1.21], [10.25, 6.65, 0.36], [7.9, 10.06, 3.45], [5.48, 8.21, 10.11], [7.98, 7.65, 11.12], [4.54, 9.94, 3.37], [5.6, 2.97, 3.09], [2.37, 5.34, 8.81], [7.58, 3.46, 9.98], [11.4, 11.28, 0.4], [5.74, 7.06, 0.74], [2.51, 6.81, 6.69], [3.58, 2.96, 1.54], [4.58, 5.25, 2.2], [9.1, 2.34, 0.17], [8.61, 8.93, 5.74], [6.74, 8.91, 8.01], [8.57, 4.37, 7.62], [5.58, 0.58, 7.09], [3.88, 8.22, 5.15], [1.82, 9.32, 6.45], [8.48, 0.11, 1.59], [4.11, 0.42, 2.02], [9.81, 6.0, 5.99], [9.75, 4.78, 2.91], [0.34, 4.88, 1.9], [6.56, 0.5, 3.28], [3.87, 1.32, 11.3], [7.78, 11.45, 5.8], [2.46, 3.28, 10.25], [3.68, 1.38, 8.79], [2.31, 8.39, 10.81], [11.54, 6.42, 4.19], [0.89, 7.54, 8.69], [11.5, 4.14, 4.73], [3.48, 9.9, 0.89], [5.04, 3.35, 9.81], [8.07, 4.4, 4.97], [3.73, 5.47, 11.17], [7.3, 6.44, 6.51]], "Si": [[2.39, 8.7, 0.7], [11.33, 9.68, 0.29], [1.69, 10.67, 7.39], [5.08, 8.71, 4.25], [0.15, 1.05, 0.85], [10.24, 2.74, 10.83], [7.68, 10.05, 5.04], [8.38, 5.27, 6.32], [2.42, 4.95, 10.39], [11.31, 5.53, 5.6], [11.33, 4.98, 3.29], [3.28, 1.44, 1.1], [1.53, 6.31, 7.85], [6.99, 1.01, 6.49], [6.4, 7.19, 10.96], [7.3, 11.11, 2.33], [6.25, 4.05, 10.64], [4.35, 0.11, 8.03], [6.7, 2.02, 3.7], [5.31, 9.08, 8.74], [8.3, 4.33, 3.38], [3.09, 8.3, 6.53], [1.2, 8.78, 9.7], [3.79, 2.36, 10.07], [4.54, 10.58, 1.88], [4.97, 3.76, 1.81], [9.11, 7.72, 0.64]]}}, "density": {"method": "The volume that VASP's r²SCAN+rVV10 gave after the learned potential's quench.", "known_error": "It was 4% from the measured density (root mean square) in 45 oxide glasses and dense films.", "caution": "Some of these results are doubtful; see the notes after them.", "g_per_cm3": 2.12, "notes_on_the_results": {"caution": ["In this cell, 9.8% of the volume lies over 2.2 Å from any atom, where another cell of this glass has 3%. Such holes can put the density, the conductivity and the dielectric constants far under a dense film's."]}}, "thermal_conductivity": {"method": "Calculated by the harmonic theory of Allen and Feldman, in r²SCAN+rVV10 without spin, by our plane-wave PAW DFT code. That relaxed the cell's atoms again at its volume, to 0.003 eV/Å, and found its force constants by perturbation theory, at 500 eV and Γ. They were interpolated to 4×4×4 wavevectors, with the long-ranged forces of the Born charges. A mode's diffusivity sums its couplings to the others by the heat flux, and we gave that sum's delta function a Gaussian's standard deviation of 1.4 meV, which is four spacings of the lower half of the modes. The modes have Bose–Einstein statistics, and the structure is frozen at every temperature. Anharmonicity, the long free paths of sound waves, any electrons' heat and a film's interfaces are left out.", "known_error": "It usually reads low, and it failed its check on films. For about 55 bulk oxide glasses at room temperature, it gave a median 0.8 of the measured value, and 0.65 to 1.1 for eight in ten. About a quarter of those were measured as diffusivities, which we multiplied by our own heat capacities. For 19 oxide and nitride films the median was 0.8 too, but that range was 0.5 to 1.6, and it predicted the changes between one laboratory's films no better than assuming none. In–Zn and In–Ga–Zn oxides read 0.45 to 0.75, and no oxide of Hf or Zr could be checked. Other temperatures are nearly unchecked, and the cold values can be much lower still, as Si₃N₄'s was at 100 K.", "at_300_k_w_per_m_k": 0.806, "along_x_y_and_z_at_300_k_w_per_m_k": [0.806, 0.862, 0.751], "by_temperature_w_per_m_k": {"100 K": 0.417, "150 K": 0.568, "200 K": 0.672, "250 K": 0.749, "300 K": 0.806, "400 K": 0.886, "500 K": 0.936, "600 K": 0.969}}, "dielectric_response": {"method": "Perturbation theory in r²SCAN+rVV10 by our DFT code, on a shifted 2×2×2 mesh, with the ions' part from the harmonic modes at Γ. One soft mode can dominate that part in a cell.", "known_error": "These weren't themselves checked against measurements. In 356 oxide cells both constants were a median 2% above those of a method in VASP, whose static constant erred by about 25% against measured oxides. That one was 1.6 to 1.8 times too high for five of nine films with much La or Zr, and only 0.4 to 0.6 of the four highest measured constants, those of Nb₂O₅, SrTa₂O₆, LaLuO₃ and a bismuth borate.", "electronic_dielectric_constant": 2.09, "static_dielectric_constant": 4.53, "mean_born_charges_e": {"Al": 2.58, "Na": 1.09, "O": -1.59, "Si": 3.1}}, "run_times": ["r²SCAN+rVV10 relaxation, perturbation theory with a field and Allen–Feldman sums in our DFT code (102 atoms): 500 s on 16 vCPUs (AMD EPYC)."]}